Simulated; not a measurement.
{"series": "on several surfaces: Mn(EtCp)₂ binds at X–H and loses EtCp as EtCpH", "what_changes": "the surface", "about": "These values are gathered from the members' own records, and the series may have further members that aren't given here. A pair of members is compared in the methods that have both. The methods disagree on it if two put it in opposite orders, each by more than any stated margin, and it's otherwise too close to tell if one is within that margin. Signs are counted likewise. A percentage is null where the mean size is within the margin. Agreement between methods doesn't show that they're right.", "quantities": [{"quantity": "the barrier from the lowest earlier minimum on the surface to the saddle, in eV", "methods_and_checks": [{"for": ["Si(100)-(2×1), with one H on each dimer atom"], "about": "Plane-wave PAW DFT on slabs in the DFT code, with no zero-point terms. A learned potential proposed the structures, r²SCAN+rVV10 converged them, and any other method is a single point on those. This sort of step hasn't been checked against measurements. Where 17 of our saddles' energies from the gas were set against experiments, mostly for small molecules on silicon and metals, r²SCAN+rVV10 was off by 0.38 eV on average (70% of their mean size), and too low in 16. On the same structures the error was 0.30 eV (55%) in rev-vdW-DF2, 0.28 eV (51%) in RPBE. RPBE has no dispersion term, so can put a state that dispersion binds, as it does a large adsorbed molecule, far too high. The methods' agreement is therefore also counted without it. A value “on a cluster” is a hybrid's on the slab, corrected to the named method on a cluster that is cut from it, and so isn't independent of that hybrid's."}, {"for": ["hydroxylated monoclinic HfO₂(-111), with 2.3 terminal OH and 2.3 bridging OH per nm²", "hydroxylated α-Al₂O₃(0001), with 15.3 bridging OH per nm²", "α-cristobalite SiO₂(101) with 4.9 single silanols per nm²"], "about": "Plane-wave PAW DFT on slabs in the DFT code, with no zero-point terms. A learned potential proposed the structures, r²SCAN+rVV10 converged them, and any other method is a single point on those. This sort of step missed our check against measurements. Against 4 measured apparent activation energies, of silanes with silica's OH and of water with Al–CH₃, with zero-point terms added, r²SCAN+rVV10 was off by 0.27 eV on average (31% of their mean size), and too low in 2. On the same structures the error was 0.26 eV (30%) in HSE06-D3(BJ), 0.28 eV (33%) in rev-vdW-DF2, 0.48 eV (56%) in RPBE. Of 5 differences over 0.3 eV between those cases, r²SCAN+rVV10 had the right sign in 3, and was off by 0.45 eV (55%) on average. One reference was measured in supercritical CO₂, and one is our slope through two measured rates. No barrier of a metal precursor, or on a nitride, was checked. As a rough test of energies, one molecule's ligand exchanges in r²SCAN+rVV10 released this share of a whole cycle's measured heat, which includes the film's condensation: 72% for Al₂O₃. RPBE has no dispersion term, so can put a state that dispersion binds, as it does a large adsorbed molecule, far too high. The methods' agreement is therefore also counted without it."}, {"for": ["β-Si₃N₄(0001) with 6.0 NH₂ and 6.0 NH per nm²"], "about": "Plane-wave PAW DFT on slabs in the DFT code, with no zero-point terms. A learned potential proposed the structures, r²SCAN+rVV10 converged them, and any other method is a single point on those. This sort of step missed our check against measurements. Against 4 measured apparent activation energies, of silanes with silica's OH and of water with Al–CH₃, with zero-point terms added, r²SCAN+rVV10 was off by 0.27 eV on average (31% of their mean size), and too low in 2. On the same structures the error was 0.26 eV (30%) in HSE06-D3(BJ), 0.28 eV (33%) in rev-vdW-DF2, 0.48 eV (56%) in RPBE. Of 5 differences over 0.3 eV between those cases, r²SCAN+rVV10 had the right sign in 3, and was off by 0.45 eV (55%) on average. One reference was measured in supercritical CO₂, and one is our slope through two measured rates. No barrier of a metal precursor, or on a nitride, was checked. As a rough test of energies, one molecule's ligand exchanges in r²SCAN+rVV10 released this share of a whole cycle's measured heat, which includes the film's condensation: 72% for Al₂O₃. RPBE has no dispersion term, so can put a state that dispersion binds, as it does a large adsorbed molecule, far too high. The methods' agreement is therefore also counted without it. A value “on a cluster” is a hybrid's on the slab, corrected to the named method on a cluster that is cut from it, and so isn't independent of that hybrid's."}], "members": [{"member": "Si(100)-(2×1), with one H on each dimer atom", "note": "Only a later part of the step has a saddle."}, {"member": "hydroxylated monoclinic HfO₂(-111), with 2.3 terminal OH and 2.3 bridging OH per nm²", "note": "Its own record lists a doubt.", "r²SCAN+rVV10": 0.58, "HSE06-D3(BJ)": 0.62, "rev-vdW-DF2": 0.5, "RPBE": 0.72, "ωB97M-V": 0.82}, {"member": "hydroxylated α-Al₂O₃(0001), with 15.3 bridging OH per nm²", "note": "Its own record lists a doubt.", "r²SCAN+rVV10": 1.0, "HSE06-D3(BJ)": 1.08, "rev-vdW-DF2": 0.91, "RPBE": 0.92, "ωB97M-V": 1.18}, {"member": "α-cristobalite SiO₂(101) with 4.9 single silanols per nm²", "note": "Its value was withheld."}, {"member": "β-Si₃N₄(0001) with 6.0 NH₂ and 6.0 NH per nm²", "note": "Its value was withheld."}], "agreement": {"margin": 0.03, "all methods but RPBE": {"on_each_member's_sign": {"agree": 2, "disagree": 0}, "on_each_pair's_order": {"agree": 1, "disagree": 0}}, "all methods": {"on_each_member's_sign": {"agree": 2, "disagree": 0}, "on_each_pair's_order": {"agree": 1, "disagree": 0}}, "HSE06-D3(BJ) against r²SCAN+rVV10": {"on_each_member's_sign": {"agree": 2, "disagree": 0}, "on_each_pair's_order": {"agree": 1, "disagree": 0}, "mean_difference": 0.06, "mean_absolute_difference_as_percent_of_the_mean_size": 7.6, "mean_absolute_difference_in_changes_between_members_as_percent_of_their_mean_size": 9.5}, "rev-vdW-DF2 against r²SCAN+rVV10": {"on_each_member's_sign": {"agree": 2, "disagree": 0}, "on_each_pair's_order": {"agree": 1, "disagree": 0}, "mean_difference": -0.085, "mean_absolute_difference_as_percent_of_the_mean_size": 10.8, "mean_absolute_difference_in_changes_between_members_as_percent_of_their_mean_size": 2.4}, "ωB97M-V against r²SCAN+rVV10": {"on_each_member's_sign": {"agree": 2, "disagree": 0}, "on_each_pair's_order": {"agree": 1, "disagree": 0}, "mean_difference": 0.21, "mean_absolute_difference_as_percent_of_the_mean_size": 26.6, "mean_absolute_difference_in_changes_between_members_as_percent_of_their_mean_size": 14.3}, "RPBE against r²SCAN+rVV10": {"on_each_member's_sign": {"agree": 2, "disagree": 0}, "on_each_pair's_order": {"agree": 1, "disagree": 0}, "mean_difference": 0.03, "mean_absolute_difference_as_percent_of_the_mean_size": 13.9, "mean_absolute_difference_in_changes_between_members_as_percent_of_their_mean_size": 52.4}}}, {"quantity": "the largest rise on the whole way from the reactants to the products, any desorption included, in eV", "methods_and_checks": [{"for": ["Si(100)-(2×1), with one H on each dimer atom"], "about": "Plane-wave PAW DFT on slabs in the DFT code, with no zero-point terms. A learned potential proposed the structures, r²SCAN+rVV10 converged them, and any other method is a single point on those. This sort of step hasn't been checked against measurements. Where 17 of our saddles' energies from the gas were set against experiments, mostly for small molecules on silicon and metals, r²SCAN+rVV10 was off by 0.38 eV on average (70% of their mean size), and too low in 16. On the same structures the error was 0.30 eV (55%) in rev-vdW-DF2, 0.28 eV (51%) in RPBE. RPBE has no dispersion term, so can put a state that dispersion binds, as it does a large adsorbed molecule, far too high. The methods' agreement is therefore also counted without it. A value “on a cluster” is a hybrid's on the slab, corrected to the named method on a cluster that is cut from it, and so isn't independent of that hybrid's."}, {"for": ["hydroxylated monoclinic HfO₂(-111), with 2.3 terminal OH and 2.3 bridging OH per nm²", "hydroxylated α-Al₂O₃(0001), with 15.3 bridging OH per nm²", "α-cristobalite SiO₂(101) with 4.9 single silanols per nm²"], "about": "Plane-wave PAW DFT on slabs in the DFT code, with no zero-point terms. A learned potential proposed the structures, r²SCAN+rVV10 converged them, and any other method is a single point on those. This sort of step missed our check against measurements. Against 4 measured apparent activation energies, of silanes with silica's OH and of water with Al–CH₃, with zero-point terms added, r²SCAN+rVV10 was off by 0.27 eV on average (31% of their mean size), and too low in 2. On the same structures the error was 0.26 eV (30%) in HSE06-D3(BJ), 0.28 eV (33%) in rev-vdW-DF2, 0.48 eV (56%) in RPBE. Of 5 differences over 0.3 eV between those cases, r²SCAN+rVV10 had the right sign in 3, and was off by 0.45 eV (55%) on average. One reference was measured in supercritical CO₂, and one is our slope through two measured rates. No barrier of a metal precursor, or on a nitride, was checked. As a rough test of energies, one molecule's ligand exchanges in r²SCAN+rVV10 released this share of a whole cycle's measured heat, which includes the film's condensation: 72% for Al₂O₃. RPBE has no dispersion term, so can put a state that dispersion binds, as it does a large adsorbed molecule, far too high. The methods' agreement is therefore also counted without it."}, {"for": ["β-Si₃N₄(0001) with 6.0 NH₂ and 6.0 NH per nm²"], "about": "Plane-wave PAW DFT on slabs in the DFT code, with no zero-point terms. A learned potential proposed the structures, r²SCAN+rVV10 converged them, and any other method is a single point on those. This sort of step missed our check against measurements. Against 4 measured apparent activation energies, of silanes with silica's OH and of water with Al–CH₃, with zero-point terms added, r²SCAN+rVV10 was off by 0.27 eV on average (31% of their mean size), and too low in 2. On the same structures the error was 0.26 eV (30%) in HSE06-D3(BJ), 0.28 eV (33%) in rev-vdW-DF2, 0.48 eV (56%) in RPBE. Of 5 differences over 0.3 eV between those cases, r²SCAN+rVV10 had the right sign in 3, and was off by 0.45 eV (55%) on average. One reference was measured in supercritical CO₂, and one is our slope through two measured rates. No barrier of a metal precursor, or on a nitride, was checked. As a rough test of energies, one molecule's ligand exchanges in r²SCAN+rVV10 released this share of a whole cycle's measured heat, which includes the film's condensation: 72% for Al₂O₃. RPBE has no dispersion term, so can put a state that dispersion binds, as it does a large adsorbed molecule, far too high. The methods' agreement is therefore also counted without it. A value “on a cluster” is a hybrid's on the slab, corrected to the named method on a cluster that is cut from it, and so isn't independent of that hybrid's."}], "members": [{"member": "Si(100)-(2×1), with one H on each dimer atom", "note": "Only a later part of the step has a saddle."}, {"member": "hydroxylated monoclinic HfO₂(-111), with 2.3 terminal OH and 2.3 bridging OH per nm²", "note": "Its own record lists a doubt.", "r²SCAN+rVV10": 0.59, "HSE06-D3(BJ)": 0.67, "rev-vdW-DF2": 0.5, "RPBE": 1.61, "ωB97M-V": 0.82}, {"member": "hydroxylated α-Al₂O₃(0001), with 15.3 bridging OH per nm²", "note": "Its own record lists a doubt.", "r²SCAN+rVV10": 1.0, "HSE06-D3(BJ)": 1.08, "rev-vdW-DF2": 0.91, "RPBE": 1.77, "ωB97M-V": 1.18}, {"member": "α-cristobalite SiO₂(101) with 4.9 single silanols per nm²", "note": "Its value was withheld."}, {"member": "β-Si₃N₄(0001) with 6.0 NH₂ and 6.0 NH per nm²", "note": "Its value was withheld."}], "agreement": {"margin": 0.03, "all methods but RPBE": {"on_each_member's_sign": {"agree": 2, "disagree": 0}, "on_each_pair's_order": {"agree": 1, "disagree": 0}}, "all methods": {"on_each_member's_sign": {"agree": 2, "disagree": 0}, "on_each_pair's_order": {"agree": 1, "disagree": 0}}, "HSE06-D3(BJ) against r²SCAN+rVV10": {"on_each_member's_sign": {"agree": 2, "disagree": 0}, "on_each_pair's_order": {"agree": 1, "disagree": 0}, "mean_difference": 0.08, "mean_absolute_difference_as_percent_of_the_mean_size": 10.1, "mean_absolute_difference_in_changes_between_members_as_percent_of_their_mean_size": 0.0}, "rev-vdW-DF2 against r²SCAN+rVV10": {"on_each_member's_sign": {"agree": 2, "disagree": 0}, "on_each_pair's_order": {"agree": 1, "disagree": 0}, "mean_difference": -0.09, "mean_absolute_difference_as_percent_of_the_mean_size": 11.3, "mean_absolute_difference_in_changes_between_members_as_percent_of_their_mean_size": 0.0}, "ωB97M-V against r²SCAN+rVV10": {"on_each_member's_sign": {"agree": 2, "disagree": 0}, "on_each_pair's_order": {"agree": 1, "disagree": 0}, "mean_difference": 0.205, "mean_absolute_difference_as_percent_of_the_mean_size": 25.8, "mean_absolute_difference_in_changes_between_members_as_percent_of_their_mean_size": 12.2}, "RPBE against r²SCAN+rVV10": {"on_each_member's_sign": {"agree": 2, "disagree": 0}, "on_each_pair's_order": {"agree": 1, "disagree": 0}, "mean_difference": 0.895, "mean_absolute_difference_as_percent_of_the_mean_size": 112.6, "mean_absolute_difference_in_changes_between_members_as_percent_of_their_mean_size": 61.0}}}, {"quantity": "the saddle's energy from the gas, in eV", "methods_and_checks": [{"for": ["Si(100)-(2×1), with one H on each dimer atom"], "about": "Plane-wave PAW DFT on slabs in the DFT code, with no zero-point terms. A learned potential proposed the structures, r²SCAN+rVV10 converged them, and any other method is a single point on those. This sort of step hasn't been checked against measurements. Where 17 of our saddles' energies from the gas were set against experiments, mostly for small molecules on silicon and metals, r²SCAN+rVV10 was off by 0.38 eV on average (70% of their mean size), and too low in 16. On the same structures the error was 0.30 eV (55%) in rev-vdW-DF2, 0.28 eV (51%) in RPBE. RPBE has no dispersion term, so can put a state that dispersion binds, as it does a large adsorbed molecule, far too high. The methods' agreement is therefore also counted without it. A value “on a cluster” is a hybrid's on the slab, corrected to the named method on a cluster that is cut from it, and so isn't independent of that hybrid's."}, {"for": ["hydroxylated monoclinic HfO₂(-111), with 2.3 terminal OH and 2.3 bridging OH per nm²", "hydroxylated α-Al₂O₃(0001), with 15.3 bridging OH per nm²", "α-cristobalite SiO₂(101) with 4.9 single silanols per nm²"], "about": "Plane-wave PAW DFT on slabs in the DFT code, with no zero-point terms. A learned potential proposed the structures, r²SCAN+rVV10 converged them, and any other method is a single point on those. This sort of step missed our check against measurements. Against 4 measured apparent activation energies, of silanes with silica's OH and of water with Al–CH₃, with zero-point terms added, r²SCAN+rVV10 was off by 0.27 eV on average (31% of their mean size), and too low in 2. On the same structures the error was 0.26 eV (30%) in HSE06-D3(BJ), 0.28 eV (33%) in rev-vdW-DF2, 0.48 eV (56%) in RPBE. Of 5 differences over 0.3 eV between those cases, r²SCAN+rVV10 had the right sign in 3, and was off by 0.45 eV (55%) on average. One reference was measured in supercritical CO₂, and one is our slope through two measured rates. No barrier of a metal precursor, or on a nitride, was checked. As a rough test of energies, one molecule's ligand exchanges in r²SCAN+rVV10 released this share of a whole cycle's measured heat, which includes the film's condensation: 72% for Al₂O₃. RPBE has no dispersion term, so can put a state that dispersion binds, as it does a large adsorbed molecule, far too high. The methods' agreement is therefore also counted without it."}, {"for": ["β-Si₃N₄(0001) with 6.0 NH₂ and 6.0 NH per nm²"], "about": "Plane-wave PAW DFT on slabs in the DFT code, with no zero-point terms. A learned potential proposed the structures, r²SCAN+rVV10 converged them, and any other method is a single point on those. This sort of step missed our check against measurements. Against 4 measured apparent activation energies, of silanes with silica's OH and of water with Al–CH₃, with zero-point terms added, r²SCAN+rVV10 was off by 0.27 eV on average (31% of their mean size), and too low in 2. On the same structures the error was 0.26 eV (30%) in HSE06-D3(BJ), 0.28 eV (33%) in rev-vdW-DF2, 0.48 eV (56%) in RPBE. Of 5 differences over 0.3 eV between those cases, r²SCAN+rVV10 had the right sign in 3, and was off by 0.45 eV (55%) on average. One reference was measured in supercritical CO₂, and one is our slope through two measured rates. No barrier of a metal precursor, or on a nitride, was checked. As a rough test of energies, one molecule's ligand exchanges in r²SCAN+rVV10 released this share of a whole cycle's measured heat, which includes the film's condensation: 72% for Al₂O₃. RPBE has no dispersion term, so can put a state that dispersion binds, as it does a large adsorbed molecule, far too high. The methods' agreement is therefore also counted without it. A value “on a cluster” is a hybrid's on the slab, corrected to the named method on a cluster that is cut from it, and so isn't independent of that hybrid's."}], "members": [{"member": "Si(100)-(2×1), with one H on each dimer atom", "note": "Only a later part of the step has a saddle."}, {"member": "hydroxylated monoclinic HfO₂(-111), with 2.3 terminal OH and 2.3 bridging OH per nm²", "note": "Its own record lists a doubt.", "r²SCAN+rVV10": -1.12, "HSE06-D3(BJ)": -1.38, "rev-vdW-DF2": -0.71, "RPBE": 1.61, "ωB97M-V": -0.98}, {"member": "hydroxylated α-Al₂O₃(0001), with 15.3 bridging OH per nm²", "note": "Its own record lists a doubt.", "r²SCAN+rVV10": -0.51, "HSE06-D3(BJ)": -0.83, "rev-vdW-DF2": -0.33, "RPBE": 1.77, "ωB97M-V": -0.32}, {"member": "α-cristobalite SiO₂(101) with 4.9 single silanols per nm²", "note": "Its own record lists a doubt. Its largest rise ends at a product far above its lowest.", "r²SCAN+rVV10": -0.68, "HSE06-D3(BJ)": -0.78, "rev-vdW-DF2": -0.53, "RPBE": 0.92, "ωB97M-V": -0.5}, {"member": "β-Si₃N₄(0001) with 6.0 NH₂ and 6.0 NH per nm²", "note": "Its own record lists a doubt.", "r²SCAN+rVV10": 0.32, "HSE06-D3(BJ)": 0.19, "rev-vdW-DF2": 0.42, "RPBE": 1.88}], "agreement": {"margin": 0.03, "all methods but RPBE": {"on_each_member's_sign": {"agree": 4, "disagree": 0}, "on_each_pair's_order": {"agree": 5, "disagree": 1}}, "all methods": {"on_each_member's_sign": {"agree": 1, "disagree": 3}, "on_each_pair's_order": {"agree": 4, "disagree": 2}}, "HSE06-D3(BJ) against r²SCAN+rVV10": {"on_each_member's_sign": {"agree": 4, "disagree": 0}, "on_each_pair's_order": {"agree": 5, "disagree": 1}, "mean_difference": -0.202, "mean_absolute_difference_as_percent_of_the_mean_size": 30.8, "mean_absolute_difference_in_changes_between_members_as_percent_of_their_mean_size": 17.6}, "rev-vdW-DF2 against r²SCAN+rVV10": {"on_each_member's_sign": {"agree": 4, "disagree": 0}, "on_each_pair's_order": {"agree": 6, "disagree": 0}, "mean_difference": 0.21, "mean_absolute_difference_as_percent_of_the_mean_size": 31.9, "mean_absolute_difference_in_changes_between_members_as_percent_of_their_mean_size": 21.4}, "ωB97M-V against r²SCAN+rVV10": {"on_each_member's_sign": {"agree": 3, "disagree": 0}, "on_each_pair's_order": {"agree": 3, "disagree": 0}, "mean_difference": 0.17, "mean_absolute_difference_as_percent_of_the_mean_size": 22.1, "mean_absolute_difference_in_changes_between_members_as_percent_of_their_mean_size": 8.2}, "RPBE against r²SCAN+rVV10": {"on_each_member's_sign": {"agree": 1, "disagree": 3}, "on_each_pair's_order": {"agree": 5, "disagree": 1}, "mean_difference": 2.04, "mean_absolute_difference_as_percent_of_the_mean_size": 310.6, "mean_absolute_difference_in_changes_between_members_as_percent_of_their_mean_size": 93.3}}}, {"quantity": "the adsorption energy, in eV", "methods_and_checks": [{"for": ["Si(100)-(2×1), with one H on each dimer atom"], "about": "Plane-wave PAW DFT on slabs in the DFT code, with no zero-point terms. A learned potential proposed the structures, r²SCAN+rVV10 converged them, and any other method is a single point on those. This sort of step hasn't been checked against measurements. Where 17 of our saddles' energies from the gas were set against experiments, mostly for small molecules on silicon and metals, r²SCAN+rVV10 was off by 0.38 eV on average (70% of their mean size), and too low in 16. On the same structures the error was 0.30 eV (55%) in rev-vdW-DF2, 0.28 eV (51%) in RPBE. RPBE has no dispersion term, so can put a state that dispersion binds, as it does a large adsorbed molecule, far too high. The methods' agreement is therefore also counted without it. A value “on a cluster” is a hybrid's on the slab, corrected to the named method on a cluster that is cut from it, and so isn't independent of that hybrid's."}, {"for": ["hydroxylated monoclinic HfO₂(-111), with 2.3 terminal OH and 2.3 bridging OH per nm²", "hydroxylated α-Al₂O₃(0001), with 15.3 bridging OH per nm²", "α-cristobalite SiO₂(101) with 4.9 single silanols per nm²"], "about": "Plane-wave PAW DFT on slabs in the DFT code, with no zero-point terms. A learned potential proposed the structures, r²SCAN+rVV10 converged them, and any other method is a single point on those. This sort of step missed our check against measurements. Against 4 measured apparent activation energies, of silanes with silica's OH and of water with Al–CH₃, with zero-point terms added, r²SCAN+rVV10 was off by 0.27 eV on average (31% of their mean size), and too low in 2. On the same structures the error was 0.26 eV (30%) in HSE06-D3(BJ), 0.28 eV (33%) in rev-vdW-DF2, 0.48 eV (56%) in RPBE. Of 5 differences over 0.3 eV between those cases, r²SCAN+rVV10 had the right sign in 3, and was off by 0.45 eV (55%) on average. One reference was measured in supercritical CO₂, and one is our slope through two measured rates. No barrier of a metal precursor, or on a nitride, was checked. As a rough test of energies, one molecule's ligand exchanges in r²SCAN+rVV10 released this share of a whole cycle's measured heat, which includes the film's condensation: 72% for Al₂O₃. RPBE has no dispersion term, so can put a state that dispersion binds, as it does a large adsorbed molecule, far too high. The methods' agreement is therefore also counted without it."}, {"for": ["β-Si₃N₄(0001) with 6.0 NH₂ and 6.0 NH per nm²"], "about": "Plane-wave PAW DFT on slabs in the DFT code, with no zero-point terms. A learned potential proposed the structures, r²SCAN+rVV10 converged them, and any other method is a single point on those. This sort of step missed our check against measurements. Against 4 measured apparent activation energies, of silanes with silica's OH and of water with Al–CH₃, with zero-point terms added, r²SCAN+rVV10 was off by 0.27 eV on average (31% of their mean size), and too low in 2. On the same structures the error was 0.26 eV (30%) in HSE06-D3(BJ), 0.28 eV (33%) in rev-vdW-DF2, 0.48 eV (56%) in RPBE. Of 5 differences over 0.3 eV between those cases, r²SCAN+rVV10 had the right sign in 3, and was off by 0.45 eV (55%) on average. One reference was measured in supercritical CO₂, and one is our slope through two measured rates. No barrier of a metal precursor, or on a nitride, was checked. As a rough test of energies, one molecule's ligand exchanges in r²SCAN+rVV10 released this share of a whole cycle's measured heat, which includes the film's condensation: 72% for Al₂O₃. RPBE has no dispersion term, so can put a state that dispersion binds, as it does a large adsorbed molecule, far too high. The methods' agreement is therefore also counted without it. A value “on a cluster” is a hybrid's on the slab, corrected to the named method on a cluster that is cut from it, and so isn't independent of that hybrid's."}], "members": [{"member": "Si(100)-(2×1), with one H on each dimer atom", "note": "Its value was withheld."}, {"member": "hydroxylated monoclinic HfO₂(-111), with 2.3 terminal OH and 2.3 bridging OH per nm²", "note": "Its own record lists a doubt.", "r²SCAN+rVV10": -1.7, "HSE06-D3(BJ)": -2.0, "rev-vdW-DF2": -1.2, "RPBE": 0.89, "ωB97M-V": -1.79}, {"member": "hydroxylated α-Al₂O₃(0001), with 15.3 bridging OH per nm²", "note": "Its own record lists a doubt.", "r²SCAN+rVV10": -1.52, "HSE06-D3(BJ)": -1.92, "rev-vdW-DF2": -1.24, "RPBE": 0.85, "ωB97M-V": -1.5}, {"member": "α-cristobalite SiO₂(101) with 4.9 single silanols per nm²", "note": "Its value was withheld."}, {"member": "β-Si₃N₄(0001) with 6.0 NH₂ and 6.0 NH per nm²", "note": "Its value was withheld."}], "agreement": {"margin": 0.03, "all methods but RPBE": {"on_each_member's_sign": {"agree": 2, "disagree": 0}, "on_each_pair's_order": {"agree": 0, "disagree": 1}}, "all methods": {"on_each_member's_sign": {"agree": 0, "disagree": 2}, "on_each_pair's_order": {"agree": 0, "disagree": 1}}, "HSE06-D3(BJ) against r²SCAN+rVV10": {"on_each_member's_sign": {"agree": 2, "disagree": 0}, "on_each_pair's_order": {"agree": 1, "disagree": 0}, "mean_difference": -0.35, "mean_absolute_difference_as_percent_of_the_mean_size": 21.7, "mean_absolute_difference_in_changes_between_members_as_percent_of_their_mean_size": 55.6}, "rev-vdW-DF2 against r²SCAN+rVV10": {"on_each_member's_sign": {"agree": 2, "disagree": 0}, "on_each_pair's_order": {"agree": 0, "disagree": 1}, "mean_difference": 0.39, "mean_absolute_difference_as_percent_of_the_mean_size": 24.2, "mean_absolute_difference_in_changes_between_members_as_percent_of_their_mean_size": 122.2}, "ωB97M-V against r²SCAN+rVV10": {"on_each_member's_sign": {"agree": 2, "disagree": 0}, "on_each_pair's_order": {"agree": 1, "disagree": 0}, "mean_difference": -0.035, "mean_absolute_difference_as_percent_of_the_mean_size": 3.4, "mean_absolute_difference_in_changes_between_members_as_percent_of_their_mean_size": 61.1}, "RPBE against r²SCAN+rVV10": {"on_each_member's_sign": {"agree": 0, "disagree": 2}, "on_each_pair's_order": {"agree": 0, "disagree": 1}, "mean_difference": 2.48, "mean_absolute_difference_as_percent_of_the_mean_size": 154.0, "mean_absolute_difference_in_changes_between_members_as_percent_of_their_mean_size": 122.2}}}, {"quantity": "the reaction energy, in eV", "methods_and_checks": [{"for": ["Si(100)-(2×1), with one H on each dimer atom"], "about": "Plane-wave PAW DFT on slabs in the DFT code, with no zero-point terms. A learned potential proposed the structures, r²SCAN+rVV10 converged them, and any other method is a single point on those. This sort of step hasn't been checked against measurements. Where 17 of our saddles' energies from the gas were set against experiments, mostly for small molecules on silicon and metals, r²SCAN+rVV10 was off by 0.38 eV on average (70% of their mean size), and too low in 16. On the same structures the error was 0.30 eV (55%) in rev-vdW-DF2, 0.28 eV (51%) in RPBE. RPBE has no dispersion term, so can put a state that dispersion binds, as it does a large adsorbed molecule, far too high. The methods' agreement is therefore also counted without it. A value “on a cluster” is a hybrid's on the slab, corrected to the named method on a cluster that is cut from it, and so isn't independent of that hybrid's."}, {"for": ["hydroxylated monoclinic HfO₂(-111), with 2.3 terminal OH and 2.3 bridging OH per nm²", "hydroxylated α-Al₂O₃(0001), with 15.3 bridging OH per nm²", "α-cristobalite SiO₂(101) with 4.9 single silanols per nm²"], "about": "Plane-wave PAW DFT on slabs in the DFT code, with no zero-point terms. A learned potential proposed the structures, r²SCAN+rVV10 converged them, and any other method is a single point on those. This sort of step missed our check against measurements. Against 4 measured apparent activation energies, of silanes with silica's OH and of water with Al–CH₃, with zero-point terms added, r²SCAN+rVV10 was off by 0.27 eV on average (31% of their mean size), and too low in 2. On the same structures the error was 0.26 eV (30%) in HSE06-D3(BJ), 0.28 eV (33%) in rev-vdW-DF2, 0.48 eV (56%) in RPBE. Of 5 differences over 0.3 eV between those cases, r²SCAN+rVV10 had the right sign in 3, and was off by 0.45 eV (55%) on average. One reference was measured in supercritical CO₂, and one is our slope through two measured rates. No barrier of a metal precursor, or on a nitride, was checked. As a rough test of energies, one molecule's ligand exchanges in r²SCAN+rVV10 released this share of a whole cycle's measured heat, which includes the film's condensation: 72% for Al₂O₃. RPBE has no dispersion term, so can put a state that dispersion binds, as it does a large adsorbed molecule, far too high. The methods' agreement is therefore also counted without it."}, {"for": ["β-Si₃N₄(0001) with 6.0 NH₂ and 6.0 NH per nm²"], "about": "Plane-wave PAW DFT on slabs in the DFT code, with no zero-point terms. A learned potential proposed the structures, r²SCAN+rVV10 converged them, and any other method is a single point on those. This sort of step missed our check against measurements. Against 4 measured apparent activation energies, of silanes with silica's OH and of water with Al–CH₃, with zero-point terms added, r²SCAN+rVV10 was off by 0.27 eV on average (31% of their mean size), and too low in 2. On the same structures the error was 0.26 eV (30%) in HSE06-D3(BJ), 0.28 eV (33%) in rev-vdW-DF2, 0.48 eV (56%) in RPBE. Of 5 differences over 0.3 eV between those cases, r²SCAN+rVV10 had the right sign in 3, and was off by 0.45 eV (55%) on average. One reference was measured in supercritical CO₂, and one is our slope through two measured rates. No barrier of a metal precursor, or on a nitride, was checked. As a rough test of energies, one molecule's ligand exchanges in r²SCAN+rVV10 released this share of a whole cycle's measured heat, which includes the film's condensation: 72% for Al₂O₃. RPBE has no dispersion term, so can put a state that dispersion binds, as it does a large adsorbed molecule, far too high. The methods' agreement is therefore also counted without it. A value “on a cluster” is a hybrid's on the slab, corrected to the named method on a cluster that is cut from it, and so isn't independent of that hybrid's."}], "members": [{"member": "Si(100)-(2×1), with one H on each dimer atom", "note": "Its own record lists a doubt.", "r²SCAN+rVV10": 0.1, "HSE06-D3(BJ)": -0.19, "rev-vdW-DF2": 0.02, "RPBE": 0.12}, {"member": "hydroxylated monoclinic HfO₂(-111), with 2.3 terminal OH and 2.3 bridging OH per nm²", "note": "Its own record lists a doubt. In RPBE another of its products lies lower.", "r²SCAN+rVV10": -1.25, "HSE06-D3(BJ)": -1.47, "rev-vdW-DF2": -1.02, "RPBE": -0.12, "ωB97M-V": -1.28}, {"member": "hydroxylated α-Al₂O₃(0001), with 15.3 bridging OH per nm²", "note": "Its own record lists a doubt. In RPBE another of its products lies lower.", "r²SCAN+rVV10": -0.87, "HSE06-D3(BJ)": -1.18, "rev-vdW-DF2": -0.68, "RPBE": 0.04, "ωB97M-V": -0.97}, {"member": "α-cristobalite SiO₂(101) with 4.9 single silanols per nm²", "note": "Its own record lists a doubt. Its largest rise ends at a product far above its lowest.", "r²SCAN+rVV10": -0.76, "HSE06-D3(BJ)": -0.92, "rev-vdW-DF2": -0.69, "RPBE": -0.3, "ωB97M-V": -0.81}, {"member": "β-Si₃N₄(0001) with 6.0 NH₂ and 6.0 NH per nm²", "note": "Its own record lists a doubt.", "r²SCAN+rVV10": -0.34, "HSE06-D3(BJ)": -0.64, "rev-vdW-DF2": -0.24, "RPBE": 0.36}], "agreement": {"margin": 0.03, "all methods but RPBE": {"on_each_member's_sign": {"agree": 4, "disagree": 1}, "on_each_pair's_order": {"agree": 9, "disagree": 0, "too_close_to_tell": 1}}, "all methods": {"on_each_member's_sign": {"agree": 2, "disagree": 3}, "on_each_pair's_order": {"agree": 7, "disagree": 3}}, "HSE06-D3(BJ) against r²SCAN+rVV10": {"on_each_member's_sign": {"agree": 4, "disagree": 1}, "on_each_pair's_order": {"agree": 10, "disagree": 0}, "mean_difference": -0.256, "mean_absolute_difference_as_percent_of_the_mean_size": 38.6, "mean_absolute_difference_in_changes_between_members_as_percent_of_their_mean_size": 11.8}, "rev-vdW-DF2 against r²SCAN+rVV10": {"on_each_member's_sign": {"agree": 4, "disagree": 0, "too_close_to_tell": 1}, "on_each_pair's_order": {"agree": 9, "disagree": 0, "too_close_to_tell": 1}, "mean_difference": 0.102, "mean_absolute_difference_as_percent_of_the_mean_size": 20.2, "mean_absolute_difference_in_changes_between_members_as_percent_of_their_mean_size": 22.9}, "ωB97M-V against r²SCAN+rVV10": {"on_each_member's_sign": {"agree": 3, "disagree": 0}, "on_each_pair's_order": {"agree": 3, "disagree": 0}, "mean_difference": -0.06, "mean_absolute_difference_as_percent_of_the_mean_size": 6.3, "mean_absolute_difference_in_changes_between_members_as_percent_of_their_mean_size": 14.3}, "RPBE against r²SCAN+rVV10": {"on_each_member's_sign": {"agree": 3, "disagree": 2}, "on_each_pair's_order": {"agree": 7, "disagree": 3}, "mean_difference": 0.644, "mean_absolute_difference_as_percent_of_the_mean_size": 97.0, "mean_absolute_difference_in_changes_between_members_as_percent_of_their_mean_size": 82.7}}}]}